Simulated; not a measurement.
{"formula": "LaNiCu11", "space_group": "C2/m", "property": "Bader charges", "method": {"name": "r²SCAN, with Bader's analysis of the density", "program": "our DFT code", "known_error": "In our tests on over 100 crystals, our DFT code's and VASP's mean charges of an element differed by 0.01 e in the median, and by about 0.3 e at most, in perchlorates, where our DFT code's match a calculation with all the electrons."}, "notes": ["Sites are numbered by element in the order of the structure's list, and are given only where an element's atoms differ by 0.05 e or more.", "A Bader charge is not an oxidation state: in a salt it's usually smaller, and in an alloy it also counts how the atoms share the space.", "Our own script averages the atoms' charges, and gives any maximum of the density on a bond between two like atoms of a non-metal or metalloid to those atoms.", "Electrons between the atoms, as in an electride, count as an atom's unless the density has a maximum there."], "values": {"mean_charges_e": {"La": 1.54, "Ni": -0.25, "Cu": -0.12}, "charges_of_unlike_sites_e": {"Cu1": -0.15, "Cu2": -0.16, "Cu3": -0.17, "Cu4": -0.03}, "mean_basin_volumes_Å3": {"La": 19.6, "Ni": 12.4, "Cu": 12.7}}, "structure": {"cell": {"a": 4.821, "b": 12.006, "c": 6.374, "beta": 111.15}, "sites": [["La", "2a", 0, 0, 0], ["Ni", "2c", 0, 0, 0.5], ["Cu", "2d", 0, 0.5, 0.5], ["Cu", "4e", 0.25, 0.25, 0], ["Cu", "8j", 0.1159, 0.3835, 0.2338], ["Cu", "8j", 0.1685, 0.1775, 0.3588]], "relaxed_in": "r²SCAN", "starting_structure": "a calculated one from the Alexandria database"}, "ground_state": {"method": "r²SCAN", "program": "our DFT code", "energy_above_hull_meV_per_atom": 40, "magnetic_order": "none"}, "run_times": {"this_property": ["Our DFT code, r²SCAN single point with Bader charges (13 atoms, 560 k-points): 71 s on 16 vCPUs (Intel Xeon)."]}}